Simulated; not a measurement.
{"step": "H2O* → OH* + H*", "covered_by": "F*, 12 in the cell, or 10.7 a nm²", "face": "Mo(110)", "about": "Part of a network of reactions for the thermal atomic layer deposition of Mo on itself. The slab was cut from the crystal at rev-vdW-DF2's lattice (a = 3.149 Å), and is 6.7 Å thick, with its lowest 50% of atoms held. In rev-vdW-DF2's tests of this slab with Cl, CO and an adatom, a finer k-mesh than the energies' moved an energy of adsorption by up to 0.03 eV (1.5%), a wider cell (where the site was the same) by 0.02 eV (0.8%), and more held layers by 0.02 eV (0.9%), where the percentages are of those energies' mean size. ", "method": "Plane-wave PAW DFT in our DFT code. rev-vdW-DF2 made the structures and vibrations, from starts that learned potentials proposed, and r²SCAN+rVV10, optB88-vdW and RPBE are single points on those structures. optB88-vdW is close kin to rev-vdW-DF2, so their agreement shows little. RPBE has no dispersion, so it binds large fragments too weakly, to the slab and to each other. A star marks what is adsorbed. Energies are electronic, with no zero-point energy unless they say so. PET-MAD ran with D3 dispersion. The slab is Mo64, with its lowest 32 atoms held, in a cell of 1.12 nm² by 22.5 Å, with a dipole correction. Its k-mesh is 2×2 shifted for structures and 3×3 for energies, which are extrapolated from a Gaussian smearing of 0.2 eV. Each energy had a search for lower electronic states. rev-vdW-DF2's also tested for a magnet, and the other methods have spin only where it found one. In a bond or a structure the slab's atoms are marked (s) and the layer's (l), and z is from the slab's highest atom under the layer alone. Atoms count as bonded within 1.22 times the sum of their covalent radii plus 0.1 Å, and hollows of different stacking aren't told apart. Wavenumbers are with the slab held still, so by the reduced mass the stretch of a bond to one of its atoms is too low, by up to about half where that atom is much the lighter. The layer is held still too, so the stretch of a heavy atom's bond to one of its light atoms can be several times too low. The layer's copies are spectators, and whatever the equation names is added to them. Every structure has that same count, which stay whole on the slab but are arranged anew, and its energy is taken against the layer alone, as its own search arranged it, which needn't be the lowest way. What is added can squeeze the spectators into the rest of a small cell, which can cost more than on a wide face at this coverage. Only a metal atom that is added, bare or in a complex, may bond to spectators, and not if one of its ligands is their like. Any other bond to one counts as another species, and so as another step. Whether such a layer would form, or last at a process's temperature, isn't tested here. Each reactant and product is at its lowest found, in a cell of its own with the whole layer.", "the_layer_alone_in_rev-vdW-DF2": {"copies_by_their_bonds": {"F to 3 Mo": 8, "F to 2 Mo": 4}}, "search": "The learned potential PET-MAD began 18 scans and 40 guesses with the bonds half made, tried tops in 96 further arrangements of the spectators, and refined the lowest. DFT tried 4 of its lowest paths, and a lower one may exist. Moves between sites, of the spectators too, are taken to be faster than the step.", "known_errors": ["Against 15 barriers of small molecules on Ru, Rh, Ir and NiAl, derived from measurements (three are those of functionals that match molecular beams, one of them RPBE), the mean absolute error was 0.41 eV (46% of the mean size) in rev-vdW-DF2, 0.50 (55%) in r²SCAN+rVV10, 0.35 (39%) in optB88-vdW and 0.16 (18%) in RPBE. On average rev-vdW-DF2 put the 7 from the gas 0.56 eV (77%) too low, the 5 splittings on the surface 0.29 eV (31%) too low and the 3 recombinations 0.28 eV (22%) too high. In rev-vdW-DF2, 29 differences between them of over 0.2 eV (0.87 on average) were 58% off, and 86% had the right sign. So rev-vdW-DF2 missed our pass mark (0.2 eV and 25%, with differences under 50% off and 85% right in sign). RPBE met it. Trends between faces are barely tested. No measured case had a halogen, a precursor or a large ligand, or was on Mo or a silicide.", "That check is of clean faces. Among spectators only two values were checked, water's binding among O on Ru and CO's barrier to burning among O on Rh (with 0.44 of a layer, against the measured 0.5), and the mean absolute error was 0.18 eV (20% of the mean size) in rev-vdW-DF2, 0.33 (37%) in r²SCAN+rVV10, 0.18 (21%) in optB88-vdW and 0.27 (30%) in RPBE. These are too few for a pass.", "A lower arrangement may exist. A fragment that is no step's reactant has seldom had such a start.", "Of 161 random states and tops on covered faces, a search twice as long from another seed found one lower by over 0.1 eV for 29 (18%), by 1.12 eV at most, and only a higher one for 25. It found one for 1 of the 2 that had none.", "In 14 random cases with no spin in the narrower cells, VASP's r²SCAN+rVV10 gave the saddles' heights over their two ends within 0.008 eV of this program's on average (1.0% of their mean size), and 0.04 eV at worst."], "outcome": "The top is a saddle that was converged on DFT's forces, with a negative curvature along its mode. DFT relaxations from its two sides gave the structures before and after it. Those could stop at 0.05 eV/Å, so either may be a shelf and no true minimum.", "top_above_the_reactants_eV": {"covered": {"rev-vdW-DF2": 0.91, "r²SCAN+rVV10": 0.94, "optB88-vdW": 0.98, "RPBE": 1.02, "range": "0.11 eV, 11% of their mean size (0.07 eV without RPBE)"}, "clean": {"rev-vdW-DF2": 0.37, "r²SCAN+rVV10": 0.37, "optB88-vdW": 0.4, "RPBE": 0.54}}, "top_above_the_free_molecule_eV": {"covered": {"rev-vdW-DF2": -0.06, "r²SCAN+rVV10": -0.16, "optB88-vdW": -0.02, "RPBE": 0.6, "range": "0.76 eV, 362% of their mean size (0.14 eV without RPBE)", "signs": "differ, but only by RPBE's"}, "clean": {"rev-vdW-DF2": -0.31, "r²SCAN+rVV10": -0.43, "optB88-vdW": -0.28, "RPBE": 0.25}}, "top_above_the_products_eV": {"covered": {"rev-vdW-DF2": 1.85, "r²SCAN+rVV10": 1.98, "optB88-vdW": 1.88, "RPBE": 1.89, "range": "0.13 eV, 7% of their mean size (0.13 eV without RPBE)"}, "clean": {"rev-vdW-DF2": 1.81, "r²SCAN+rVV10": 1.95, "optB88-vdW": 1.86, "RPBE": 1.71}}, "reaction_energy_eV": {"covered": {"rev-vdW-DF2": -0.94, "r²SCAN+rVV10": -1.04, "optB88-vdW": -0.9, "RPBE": -0.87, "range": "0.17 eV, 18% of their mean size (0.14 eV without RPBE)", "signs": "agree"}, "clean": {"rev-vdW-DF2": -1.43, "r²SCAN+rVV10": -1.58, "optB88-vdW": -1.45, "RPBE": -1.17}}, "rise_of_the_top_from_the_clean_face_eV": {"rev-vdW-DF2": 0.25, "r²SCAN+rVV10": 0.26, "optB88-vdW": 0.26, "RPBE": 0.35, "range": "0.10 eV, 36% of their mean size (0.01 eV without RPBE)", "signs": "agree"}, "rates": {"about": "By transition-state theory, at kT/h over the highest in free energy of the top and the two sides, with no tunnelling, diffusion or count of equivalent paths. Where two fragments meet, a constant is per site, and is to be multiplied by both coverages. The adsorbate's atoms vibrate harmonically on a rigid slab, with imaginary modes and those under 50 cm⁻¹ raised to that, which understates the entropy of what is loosely bound. They leave out the layer's own vibrations and the entropy of its arrangements.", "°C": [200, 300, 400], "forward": {"rev-vdW-DF2_zero_point_change_to_the_top_eV": -0.21, "rev-vdW-DF2_prefactor_over_the_top_at_300_°C_per_s": "9.0e+12", "log10_rate_constant_per_s": {"rev-vdW-DF2": [5.5, 6.9, 7.8], "r²SCAN+rVV10": [5.2, 6.6, 7.6], "optB88-vdW": [4.7, 6.2, 7.3], "RPBE": [4.3, 5.9, 7.0], "range": [1.2, 1.0, 0.8], "range_without_RPBE": [0.8, 0.7, 0.5]}}, "backward": {"rev-vdW-DF2_zero_point_change_to_the_top_eV": -0.08, "rev-vdW-DF2_prefactor_over_the_top_at_300_°C_per_s": "2.0e+13", "log10_rate_constant_per_s": {"rev-vdW-DF2": [-5.6, -2.2, 0.2], "r²SCAN+rVV10": [-7.0, -3.4, -0.8], "optB88-vdW": [-5.9, -2.5, -0.1], "RPBE": [-6.1, -2.6, -0.2], "range": [1.4, 1.2, 1.0], "range_without_RPBE": [1.4, 1.2, 1.0]}}, "from_the_gas": {"about": "Of an ideal gas that is trapped at every collision, and then either leaves or takes this step, on 15 sites a nm². It assumes a free way to where the path begins, which may be a ready hole in the layer, so the real chance may be orders of magnitude lower.", "collisions_per_site_and_s_at_10_Pa": [19000.0, 17000.0, 16000.0], "log10_chance_per_collision_if_the_way_in_is_free": {"rev-vdW-DF2": [-1.6, -1.8, -1.9], "r²SCAN+rVV10": [-0.6, -1.0, -1.2], "optB88-vdW": [-2.0, -2.2, -2.2], "RPBE": [-8.6, -7.6, -6.9], "range": [8.0, 6.6, 5.7], "range_without_RPBE": [1.4, 1.2, 1.0]}}}, "in_rev-vdW-DF2": {"apart": {"H2O*": "O to 1 Mo", "H*": "H to 3 Mo", "OH*": "O to 3 Mo"}, "along_the_path": {"before": {"eV_against_the_top_on_the_structures_mesh": -0.65, "parting_O1–H3_Å": 0.98, "bonded": "O to 2 Mo"}, "top": {"eV_against_the_top_on_the_structures_mesh": 0.0, "parting_O1–H3_Å": 1.22, "bonded": "O to 2 Mo; H to 1 Mo"}, "after": {"eV_against_the_top_on_the_structures_mesh": -1.43, "parting_O1–H3_Å": 2.39, "bonded": "O to 2 Mo; H to 2 Mo"}}, "at_the_top": {"bonds_to_the_slab_Å": {"O1–Mo(s)": [2.22, 2.26], "H3–Mo(s)": [2.15]}, "own_bonds_Å": {"O1–H2": 0.98, "O1–H3": 1.22}, "bader_charge_e": -0.28, "bader_charges_e": {"O1": -1.11, "H2": 0.6, "H3": 0.23}, "work_function_eV": {"the_layer_alone": 5.59, "with_it": 5.25}, "wavenumbers_cm-1": "1334i 200 243 388 483 628 783 1310 3513", "to_the_nearest_spectators_Å": ["O1–F(l) 2.83", "O1–F(l) 2.84", "O1–F(l) 2.95"], "structure_Å": "O1 0.00 0.00 1.71; H2 0.48 0.24 2.54; H3 -1.19 0.20 1.52; Mo(s) 0.63 -1.17 -0.11; Mo(s) -0.24 1.33 -0.04; F(l) -1.22 -2.55 1.54; F(l) 1.71 -2.24 1.34; F(l) 0.08 2.94 1.46"}}, "doubts": ["The barrier to getting through the layer from the gas has no estimate here, and may be what limits this step."], "run_times": ["a search for a fragment's layers with the learned potential PET-MAD (90 atoms): 5,253 s on 16 vCPUs (AMD EPYC).", "anneals by molecular dynamics, and relaxations with a learned potential, and not DFT (76 atoms): 202 s on one shared H100.", "relaxations with a learned potential, and not DFT (76 atoms): 2 s on one shared H100.", "rev-vdW-DF2 relaxation of a slab in our DFT code, 5 runs (76 atoms): 44 to 120 s each on 16 vCPUs (AMD EPYC, Intel Xeon).", "rev-vdW-DF2 single point on a slab in our DFT code, with a search for lower electronic states, 3 runs (76 to 79 atoms): 23 to 383 s each on 16 vCPUs (AMD EPYC).", "a search for a fragment's poses with the learned potential PET-MAD (67 atoms): 46 s on 16 vCPUs (AMD EPYC).", "a search for a step's saddles with the learned potential PET-MAD, 2 runs (67 to 79 atoms): 572 to 2,073 s each on 16 vCPUs (AMD EPYC).", "a search for a fragment's poses among spectators with the learned potential PET-MAD (79 atoms): 393 s on 16 vCPUs (AMD EPYC).", "rev-vdW-DF2 search for a saddle and its ends in our DFT code, with the learned potential PET-MAD choosing the steps, 2 runs (79 atoms): 407 to 1,333 s each on 16 vCPUs (AMD EPYC).", "r²SCAN+rVV10 single point on a slab in our DFT code, with a search for lower electronic states, 2 runs (76 to 79 atoms): 183 to 219 s each on 16 vCPUs (AMD EPYC, Intel Xeon).", "optB88-vdW single point on a slab in our DFT code, with a search for lower electronic states, 2 runs (76 to 79 atoms): 45 to 61 s each on 16 vCPUs (AMD EPYC).", "RPBE single point on a slab in our DFT code, with a search for lower electronic states, 2 runs (76 to 79 atoms): 31 to 52 s each on 16 vCPUs (AMD EPYC).", "rev-vdW-DF2 force constants of an adsorbate by finite differences in our DFT code (79 atoms): 276 s on 16 vCPUs (AMD EPYC)."]}